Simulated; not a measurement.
{"formula": "BiFeIn2O6", "space_group": "R3", "property": "band gap", "method": {"name": "HSE06, without phonons or spin–orbit coupling, but for the values that name the coupling", "program": "dft", "known_error": "In our tests on 44 magnetic insulators of 3d metals, HSE06 missed the measured gap, mostly an edge of absorption, by 0.7 eV on average, and was usually too wide."}, "notes": ["Whether the gap is direct is judged in the zone of the magnetic cell, which is twice as large as the crystal's primitive cell and folds its bands.", "Excitations within a partly filled d shell can absorb light far below this gap.", "That is with the moments along c, and is only an estimate, since a magnet's band edges may be other states in the two methods.", "The remaining notes are on the crystal's structure and ground state.", "r²SCAN+U can choose the wrong magnetic order, or give one to a crystal that really has none."], "structure": {"cell": {"a": 5.531, "c": 14.667}, "sites": [["Bi", "3a", 0, 0, 0], ["Fe", "3a", 0, 0, 0.485], ["In", "3a", 0, 0, 0.2733], ["In", "3a", 0, 0, 0.7823], ["O", "9b", 0.0291, 0.2915, 0.3862], ["O", "9b", 0.0232, 0.6809, 0.5447]], "relaxed_in": "r²SCAN+U (U = 2.5 eV on Fe)", "starting_structure": "a calculated one from the Alexandria database"}, "values": {"band_gap_eV": 2.86, "gap_type": "indirect", "least_direct_gap_eV": 2.97, "band_gap_with_spin_orbit_eV": 2.79, "sizes_of_the_largest_moments_within_atomic_spheres_μB": {"Fe": 4.05, "O": 0.1}}, "ground_state": {"method": "r²SCAN+U", "program": "dft", "energy_above_hull_meV_per_atom": 94, "band_gap_eV": 2.07, "band_gap_with_spin_orbit_eV": 2.0, "magnetic_order": "antiferromagnetic"}, "notes_on_the_results": {"notes": ["The gap with spin–orbit coupling is HSE06's, less the 0.07 eV that the coupling takes from the gap in r²SCAN+U on this structure."]}, "run_times": {"this_property": ["HSE06 single point with band energies (20 atoms, 32 k-points, bands at 1 k-point, spin-polarised): 68 s on 16 vCPUs (Intel Xeon)."]}}